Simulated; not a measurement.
{"material": "amorphous Al₀.₆Er₀.₄O₁.₅ on Si", "family": "amorphous insulators on silicon, germanium and other cubic channels", "design": {"channel": "Si", "host": "Al", "guest": "Er", "share": 0.4, "nitrogen": 0}, "what": "one cell of amorphous Al₀.₆Er₀.₄O₁.₅", "formula": "Al26Er18O66", "method": "Quenched from the melt with the learned potential PET-MAD, which also gave the vibrations, and relaxed with its cell in r²SCAN (our DFT code). The gap with vibrations is from one snapshot, so its difference from the gap at rest is noisy. A gap is at Γ. It passes over one filled level for every 20 anions, and up to as many empty ones that are spread over fewer than ten atoms. The optical permittivity is from r²SCAN in VASP.", "check_against_measurements": {"summary": "This method failed its check, against internal photoemission from one group on 12 channels and photoemission from seven groups on silicon. Between channels, a change in the insulator's conduction edge over the channel's valence edge was 0.68 eV off (root mean square), where 0.5 was allowed and predicting no change gives 0.70. A change of insulator was 0.69 eV off for electrons, against 0.64, and 0.87 for holes, against 0.92. Without silica, both were about twice as far off as predicting no change. Against internal photoemission, the conduction edges of insulators other than silica lay 0.5 eV too low on silicon, on average, and 0.5 eV too high on germanium. Barriers for holes were 0.7 eV too high on average, and Al₂O₃'s and HfO₂'s on silicon 0.9 to 2.3 eV too high. Nine of the alloy channels weren't compared, SiGe among them. The channel's gap, which the barrier for electrons subtracts, is unchecked, as are the density, the permittivity and the bonds.", "properties": {}}, "known_limit": "Where our DFT code holds a lanthanide's 4f shell in the core, it uses pslibrary's PAW files with an added f projector. That projector was set by agreement with VASP, so a repeat in VASP isn't wholly independent.", "caveats": ["The learned potential treated Er as Y. DFT has Er with its 4f shell in the core, so the edges leave out any 4f levels.", "By our own rule, a cell is partly crystallised if its cations' strongest Bragg peak is over half a perfect crystal's. Glassy ones have 0.15 to 0.4 of it, and some lie between.", "The hybrid's gaps of these glasses can miss those of real films by about 2 eV either way. Silica's is 9.9 eV against a measured 8.9 (Afanas'ev and Stesmans, 2000)."], "quench_ps": 13.8, "partly_crystallised": false, "density_g_cm3": 5.886, "optical_permittivity_zz": 3.238, "gap_ev": {"r2scan": 4.458, "hse06": 5.491, "dielectric_dependent_pbe0": 6.801, "dielectric_dependent_pbe0_with_vibrations": 6.509}, "cations": {"Al": {"anions_around": 4.615, "median_bond_angstrom": 1.818}, "Er": {"anions_around": 6.833, "median_bond_angstrom": 2.274}}, "largest_force_left_ev_angstrom": 0.022, "structure_from_learned_potential": {"lattice_angstrom": [[11.173, 0.0, 0.0], [0.0, 11.173, 0.0], [0.0, 0.0, 11.173]], "sites_fractional": [["Al", 0.556, 0.065, 0.7292], ["O", 0.4036, 0.4453, 0.0393], ["O", 0.2541, 0.2366, 0.9762], ["Al", 0.7547, 0.3096, 0.8563], ["O", 0.4785, 0.2544, 0.3949], ["O", 0.4959, 0.4951, 0.3505], ["O", 0.0196, 0.8865, 0.0753], ["Er", 0.13, 0.1889, 0.112], ["O", 0.4274, 0.6811, 0.4576], ["O", 0.9309, 0.0955, 0.1877], ["O", 0.1485, 0.7089, 0.1104], ["O", 0.0747, 0.3304, 0.4666], ["O", 0.6458, 0.466, 0.0404], ["O", 0.6535, 0.0207, 0.2421], ["Er", 0.6439, 0.3867, 0.4114], ["Al", 0.3964, 0.9661, 0.8653], ["Er", 0.7979, 0.8966, 0.5834], ["O", 0.0028, 0.1106, 0.9561], ["Al", 0.5339, 0.7849, 0.5269], ["Al", 0.4243, 0.5208, 0.5015], ["O", 0.8513, 0.8121, 0.2944], ["Al", 0.5233, 0.4535, 0.933], ["Al", 0.2891, 0.3835, 0.9325], ["O", 0.877, 0.7882, 0.916], ["Er", 0.9432, 0.3378, 0.3004], ["O", 0.5452, 0.2446, 0.1429], ["O", 0.1857, 0.3726, 0.7971], ["O", 0.9199, 0.0583, 0.5125], ["O", 0.0999, 0.506, 0.6211], ["Al", 0.4834, 0.7684, 0.9626], ["Er", 0.3956, 0.361, 0.2206], ["O", 0.3802, 0.697, 0.0603], ["O", 0.5134, 0.0811, 0.8779], ["O", 0.3975, 0.0267, 0.7044], ["Al", 0.3234, 0.9788, 0.5666], ["Al", 0.4283, 0.6688, 0.7513], ["O", 0.3453, 0.5671, 0.6672], ["Er", 0.2402, 0.8822, 0.0542], ["O", 0.3182, 0.047, 0.4101], ["O", 0.6683, 0.8052, 0.4514], ["O", 0.9271, 0.6332, 0.1026], ["Er", 0.6847, 0.5762, 0.7221], ["Al", 0.7381, 0.1787, 0.595], ["O", 0.3154, 0.8212, 0.2998], ["O", 0.5432, 0.4498, 0.5866], ["Al", 0.7255, 0.7228, 0.3278], ["Al", 0.6757, 0.3281, 0.114], ["Al", 0.9224, 0.0103, 0.0478], ["Er", 0.7436, 0.6448, 0.0304], ["O", 0.3982, 0.8031, 0.8286], ["Al", 0.2461, 0.4427, 0.6682], ["O", 0.7799, 0.9906, 0.9764], ["O", 0.5466, 0.7054, 0.6563], ["Er", 0.0007, 0.4764, 0.9743], ["Al", 0.2264, 0.9559, 0.3192], ["Al", 0.2592, 0.5917, 0.0888], ["O", 0.9165, 0.3374, 0.8514], ["Al", 0.7482, 0.8703, 0.8622], ["O", 0.4435, 0.9177, 0.0193], ["O", 0.6359, 0.3933, 0.801], ["O", 0.6967, 0.0639, 0.4924], ["O", 0.2804, 0.4541, 0.4784], ["O", 0.2974, 0.5469, 0.2329], ["O", 0.7993, 0.1897, 0.7471], ["O", 0.7994, 0.3028, 0.5189], ["O", 0.7748, 0.7648, 0.7208], ["O", 0.2106, 0.0194, 0.1809], ["O", 0.8556, 0.5273, 0.6235], ["O", 0.0681, 0.658, 0.8906], ["O", 0.5825, 0.2016, 0.6521], ["O", 0.2418, 0.8396, 0.5559], ["O", 0.2325, 0.2678, 0.2643], ["Er", 0.8317, 0.0087, 0.3234], ["O", 0.3407, 0.3001, 0.6386], ["Er", 0.2388, 0.1704, 0.7855], ["Er", 0.608, 0.0711, 0.0515], ["Er", 0.2653, 0.2406, 0.4556], ["O", 0.1532, 0.6672, 0.4347], ["O", 0.7308, 0.2403, 0.9935], ["Er", 0.9648, 0.3554, 0.6352], ["Er", 0.5297, 0.0666, 0.3829], ["O", 0.6383, 0.6977, 0.2016], ["O", 0.2462, 0.9978, 0.8935], ["O", 0.9392, 0.7308, 0.5182], ["O", 0.8239, 0.5592, 0.8667], ["O", 0.4686, 0.9228, 0.517], ["O", 0.0078, 0.3513, 0.1286], ["O", 0.0184, 0.8936, 0.6474], ["Al", 0.4964, 0.3356, 0.6954], ["Al", 0.2867, 0.7477, 0.4363], ["O", 0.7484, 0.5821, 0.3999], ["O", 0.1965, 0.0807, 0.5916], ["Er", 0.4519, 0.6637, 0.2464], ["O", 0.9859, 0.5265, 0.3773], ["Al", 0.0799, 0.813, 0.5194], ["O", 0.6817, 0.9679, 0.7348], ["Al", 0.8799, 0.5895, 0.4817], ["Al", 0.0028, 0.7444, 0.0058], ["Er", 0.0249, 0.7189, 0.2662], ["Al", 0.9374, 0.1785, 0.8368], ["O", 0.0352, 0.1672, 0.7159], ["O", 0.6375, 0.7892, 0.9433], ["O", 0.0906, 0.8911, 0.3772], ["O", 0.4238, 0.3662, 0.8365], ["Al", 0.1277, 0.5027, 0.4617], ["O", 0.7543, 0.3464, 0.2504], ["O", 0.5159, 0.6015, 0.868], ["Er", 0.9496, 0.683, 0.7478], ["Al", 0.043, 0.0473, 0.6093], ["O", 0.1897, 0.4859, 0.0011]]}, "structure_after_r2scan": {"lattice_angstrom": [[11.295, 0.028, 0.078], [0.028, 11.002, -0.428], [0.078, -0.428, 10.842]], "sites_fractional": [["Al", 0.566, 0.0396, 0.7052], ["O", 0.4351, 0.4481, 0.0555], ["O", 0.2886, 0.2555, 0.0099], ["Al", 0.7843, 0.3875, 0.8268], ["O", 0.5226, 0.2104, 0.3397], ["O", 0.4939, 0.4512, 0.3212], ["O", 0.0216, 0.9122, 0.0613], ["Er", 0.1536, 0.1897, 0.1305], ["O", 0.4243, 0.6684, 0.4525], ["O", 0.9254, 0.124, 0.1901], ["O", 0.1323, 0.7293, 0.13], ["O", 0.0739, 0.3165, 0.437], ["O", 0.6542, 0.4806, 0.0389], ["O", 0.6677, 0.0002, 0.2233], ["Er", 0.6433, 0.3493, 0.3969], ["Al", 0.3697, 0.9793, 0.8848], ["Er", 0.8058, 0.8723, 0.5627], ["O", 0.0156, 0.1471, 0.9518], ["Al", 0.5044, 0.7846, 0.5426], ["Al", 0.4214, 0.5039, 0.4659], ["O", 0.8357, 0.8164, 0.3403], ["Al", 0.5391, 0.4617, 0.9226], ["Al", 0.3116, 0.3953, 0.9467], ["O", 0.8715, 0.7828, 0.9121], ["Er", 0.935, 0.3208, 0.2818], ["O", 0.5916, 0.2298, 0.075], ["O", 0.1909, 0.3708, 0.83], ["O", 0.8943, 0.0568, 0.5359], ["O", 0.095, 0.4794, 0.6244], ["Al", 0.4825, 0.7916, 0.9799], ["Er", 0.432, 0.2951, 0.18], ["O", 0.3846, 0.714, 0.0777], ["O", 0.5089, 0.0472, 0.8546], ["O", 0.299, 0.0308, 0.7426], ["Al", 0.3155, 0.9829, 0.5872], ["Al", 0.4127, 0.6715, 0.7747], ["O", 0.3172, 0.568, 0.7138], ["Er", 0.2418, 0.9007, 0.1154], ["O", 0.3496, 0.0472, 0.4416], ["O", 0.6236, 0.8152, 0.4485], ["O", 0.9152, 0.6554, 0.1087], ["Er", 0.6636, 0.5773, 0.6924], ["Al", 0.7538, 0.1574, 0.5811], ["O", 0.2985, 0.8452, 0.3018], ["O", 0.5301, 0.4389, 0.5668], ["Al", 0.7053, 0.7266, 0.3366], ["Al", 0.707, 0.3351, 0.0804], ["Al", 0.9343, 0.0403, 0.0375], ["Er", 0.7457, 0.6647, 0.0189], ["O", 0.3824, 0.8142, 0.8535], ["Al", 0.2392, 0.4349, 0.6877], ["O", 0.8005, 0.0134, 0.954], ["O", 0.5235, 0.7031, 0.6675], ["Er", 0.0459, 0.4692, 0.971], ["Al", 0.2038, 0.9624, 0.3813], ["Al", 0.2558, 0.6323, 0.1169], ["O", 0.9509, 0.3768, 0.8159], ["Al", 0.7581, 0.8759, 0.8468], ["O", 0.4392, 0.9423, 0.0499], ["O", 0.6329, 0.4058, 0.7844], ["O", 0.6944, 0.0426, 0.4744], ["O", 0.2777, 0.4472, 0.4712], ["O", 0.3034, 0.5982, 0.261], ["O", 0.8096, 0.2359, 0.7207], ["O", 0.8045, 0.2694, 0.4734], ["O", 0.7672, 0.7525, 0.7102], ["O", 0.1805, 0.0411, 0.2479], ["O", 0.8409, 0.4979, 0.6136], ["O", 0.0561, 0.6471, 0.8954], ["O", 0.5802, 0.1867, 0.6419], ["O", 0.2497, 0.8387, 0.536], ["O", 0.2705, 0.2679, 0.2632], ["Er", 0.8294, 0.0158, 0.3204], ["O", 0.333, 0.2986, 0.633], ["Er", 0.1918, 0.1667, 0.839], ["Er", 0.6161, 0.0369, 0.0364], ["Er", 0.2574, 0.2317, 0.4491], ["O", 0.148, 0.6536, 0.4389], ["O", 0.8049, 0.2946, 0.9563], ["Er", 0.9599, 0.3294, 0.6087], ["Er", 0.5361, 0.0234, 0.3746], ["O", 0.6426, 0.7023, 0.1936], ["O", 0.2382, 0.0291, 0.9723], ["O", 0.9418, 0.7065, 0.5346], ["O", 0.7959, 0.5526, 0.8492], ["O", 0.4756, 0.9401, 0.5979], ["O", 0.0406, 0.3569, 0.131], ["O", 0.0186, 0.8889, 0.6533], ["Al", 0.49, 0.3253, 0.6845], ["Al", 0.2873, 0.7157, 0.3872], ["O", 0.7309, 0.5931, 0.4159], ["O", 0.1587, 0.0636, 0.5258], ["Er", 0.4905, 0.5884, 0.1918], ["O", 0.976, 0.5135, 0.3727], ["Al", 0.0892, 0.7933, 0.5308], ["O", 0.7101, 0.9749, 0.7198], ["Al", 0.8681, 0.5723, 0.4801], ["Al", 0.0006, 0.7563, 0.0115], ["Er", 0.0025, 0.707, 0.2873], ["Al", 0.9192, 0.2149, 0.8461], ["O", 0.0304, 0.1652, 0.7193], ["O", 0.6376, 0.8278, 0.9507], ["O", 0.0665, 0.8716, 0.3917], ["O", 0.4305, 0.3746, 0.8358], ["Al", 0.1243, 0.4876, 0.4592], ["O", 0.7555, 0.3573, 0.2328], ["O", 0.5214, 0.6199, 0.8853], ["Er", 0.9351, 0.6533, 0.7487], ["Al", 0.0291, 0.0386, 0.6097], ["O", 0.2223, 0.5121, 0.0176]]}, "run_times": ["r²SCAN and HSE06 on the channel's crystal in our DFT code (8 atoms): 26 s on 16 vCPUs (Intel Xeon).", "melt, quench and vibrations of the glass with PET-MAD, 6 runs (110 atoms): 2,093 to 2,158 s each on 4 vCPUs (AMD EPYC).", "r²SCAN relaxation of the glass in our DFT code, 6 runs (110 atoms): 193 to 524 s each on 16 vCPUs (AMD EPYC, Intel Xeon).", "levels of the glass in our DFT code, once with HSE06 and twice with dielectric-dependent PBE0, 6 runs (110 atoms): 209 to 415 s each on 16 vCPUs (AMD EPYC, Intel Xeon).", "melt and quench of the insulator on the channel with PET-MAD, 10 runs (229 atoms): 560 to 1,399 s each on 16 vCPUs (AMD EPYC, Intel Xeon).", "r²SCAN relaxation of the stack in our DFT code, 10 runs (229 atoms): 101 to 388 s each on 16 vCPUs (AMD EPYC, Intel Xeon)."]}